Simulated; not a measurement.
{"formula": "Pd3P2S8", "space_group": "P-3m1", "property": "the gap in a hybrid whose exact exchange follows the crystal's screening at every distance", "method": {"name": "a range-separated dielectric-dependent hybrid, starting from the crystal as relaxed in r²SCAN+rVV10", "program": "dft", "run_in": "DD-RSH-CAM with spin–orbit coupling", "in_general": "DD-RSH-CAM (Chen et al., 2018, Phys. Rev. Materials 2, 073803) has full exact exchange at short range, and at long range a share 1/ε∞, by r²SCAN. Elements beyond Ni bring spin–orbit coupling, except beside some lanthanides. Zero-point motion is omitted. On 37 semiconductors without O or Cu, at measured cells, its mean error was 0.16 eV, and plain HSE06's 0.22. Many oxides' gaps are 0.5 to 1 eV too wide. The DFT code gives the permittivity, the screening and the levels. Our own scripts fit the range, and find the band edges, taking levels between the k-mesh's points from a like hybrid of shorter range.", "caveats": ["Where a band edge is made of d levels whose shell isn't full, DD-RSH-CAM's gap can be far too wide: by 1 to 3 eV in the monoxides from MnO to NiO (Liu et al., 2020, J. Phys.: Condens. Matter 32, 015502). In our tests it is 0.7 eV too wide in TiO₂, whose shell is empty, and in LiCoO₂, whose cobalt has no moment, it is 6.5 eV where HSE06 gives 4.2."]}, "notes": ["Where a band edge is made of d levels whose shell isn't full, DD-RSH-CAM's gap can be far too wide: by 1 to 3 eV in the monoxides from MnO to NiO (Liu et al., 2020, J. Phys.: Condens. Matter 32, 015502). In our tests it is 0.7 eV too wide in TiO₂, whose shell is empty, and in LiCoO₂, whose cobalt has no moment, it is 6.5 eV where HSE06 gives 4.2."], "structure": {"cell": {"a": 6.882, "c": 7.242}, "sites": [["Pd", "3e", 0.5, 0, 0], ["P", "2d", "1/3", "2/3", 0.3333], ["S", "2d", "1/3", "2/3", 0.5972], ["S", "6i", 0.1794, 0.8206, 0.1872]], "relaxed_in": "r²SCAN+rVV10", "starting_structure": "a measured one from the Crystallography Open Database"}, "values": {"band_gap_by_DD-RSH-CAM_in_eV": 3.21, "excess_of_the_least_direct_gap_over_the_band_gap_by_DD-RSH-CAM_in_eV": 0.26, "electronic_permittivity_by_r²SCAN": 6.45, "inverse_range_of_the_screening_in_Å⁻¹": 1.24}, "notes_on_the_results": {"notes": ["The DFT code calculated the crystal as relaxed in r²SCAN+rVV10, with no atom moved, and made its orbitals self-consistent in the dielectric-dependent hybrid DD-RSH-CAM. Here its share of exact exchange falls from 100% at short range to 15.5% at long range, and the rest is PBE's. The share is half way down when two electrons are 0.38 Å apart.", "The share at long range is the inverse of the electronic permittivity, which by perturbation theory in r²SCAN is 6.45, the mean of the principal values 6.36, 6.36 and 6.62.", "The inverse range, μ = 1.24 Å⁻¹, is fitted to the screening, as calculated at 1202 wavevectors in the random-phase approximation on r²SCAN's bands.", "Band gap in DD-RSH-CAM, with spin–orbit coupling: 3.21 eV, indirect, from A to K. The least direct gap is 3.47 eV, at A. Without the coupling the band gap is 3.25 eV. The change that the coupling makes was found on a coarser k-mesh."]}, "run_times": {"this_calculation": ["r²SCAN DFPT permittivity and Born charges with their ground state (13 atoms, 4×4×4 k-mesh, 4×4×4 k-mesh for the density and further k-points of its own for the field's response): 11 s on 16 vCPUs (AMD EPYC).", "RPA@r²SCAN dielectric matrix at one q-point with its ground state (13 atoms, 9 k-points, 1,239 empty bands, 150 eV screening cutoff): 44 s on 16 vCPUs (AMD EPYC).", "DD-RSH-CAM single point, 2 runs (13 atoms): 26 s (36 k-points) and 36 s (48 k-points) on 16 vCPUs (AMD EPYC).", "DD-RSH-CAM's screened stand-in single point with band energies, 2 runs (13 atoms): 61 s (36 k-points, bands at 4 k-points) and 75 s (48 k-points, bands at 1 k-point) on 16 vCPUs (AMD EPYC).", "r²SCAN+SOC single point with band energies (13 atoms, 3×3×3 k-mesh, with a search for the band edges over many further k-points): 6 s on 16 vCPUs (AMD EPYC).", "DD-RSH-CAM+SOC single point (13 atoms, 36 k-points): 2.8 min on 16 vCPUs (AMD EPYC).", "DD-RSH-CAM's screened stand-in+SOC single point with band energies (13 atoms, 36 k-points, bands at 1 k-point): 2.2 min on 32 vCPUs (Intel Xeon).", "Together these used 3.1 vCPU-hours."]}}